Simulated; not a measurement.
{"formula": "CaGeO3", "space_group": "I4_1/a", "property": "point defect", "of": {"defect": "Ca on Ge's site", "site": ["Ge", "4b", 0, 0.25, 0.625]}, "method": {"name": "DD-RSH-CAM supercell at one k-point, with the atoms held where r²SCAN left them after a search in PBEsol (or, for a state with two separate holes, where PBEsol+U then moved them), and corrected for its size", "program": "VASP 6.6.1, with our DFT code for the band gap and the permittivities, and pydefect 0.10.1 for the correction", "known_error": "This sort of defect wasn't checked systematically, but donors' levels deeper than 0.1 eV were 0.4 eV from measured ones on average, and anion vacancies' 0.2 eV. No level for a second hole on a separate O was checked against measurement."}, "notes": ["In our tests on nine oxides of Zn, Cd or main-group metals, DD-RSH-CAM's gap was always wider than the measured one, by 0.7 eV on average. So this gap may be too wide, and levels may lie nearer one edge or both than is given.", "The remaining notes are on the crystal's structure and ground state.", "The measured crystal that matches it was made under high pressure, and may be only metastable at normal pressure.", "The gap in r²SCAN is typically 20 to 30% too narrow, by our tests."], "caution": "Some of these results are doubtful; see the notes after them.", "values": {"host_band_gap_eV": 6.4, "stable_charges": [0, -1, -2], "further_charges_may_be_stable": true, "transition_levels": [{"charges": "0/-1", "above_valence_band_eV": 2.34, "below_conduction_band_eV": 4.06}, {"charges": "-1/-2", "above_valence_band_eV": 2.64, "below_conduction_band_eV": 3.76}]}, "structure": {"origin_choice": 2, "cell": {"a": 12.519, "c": 12.363}, "sites": [["Ca", "8c", 0, 0, 0], ["Ca", "8e", 0, 0.25, 0.373], ["Ca", "16f", 0.1244, 0.0034, 0.2473], ["Ge", "4a", 0, 0.25, 0.125], ["Ge", "4b", 0, 0.25, 0.625], ["Ge", "8d", 0, 0, 0.5], ["Ge", "16f", 0.1266, 0.0148, 0.7429], ["O", "16f", 0.0305, 0.0666, 0.8292], ["O", "16f", 0.0406, 0.1468, 0.5346], ["O", "16f", 0.0423, 0.4569, 0.3606], ["O", "16f", 0.0677, 0.3332, 0.0331], ["O", "16f", 0.1391, 0.4739, 0.5563], ["O", "16f", 0.1717, 0.0384, 0.0503]], "relaxed_in": "r²SCAN", "starting_structure": "a measured one from the Crystallography Open Database"}, "ground_state": {"method": "r²SCAN", "program": "our DFT code", "energy_above_hull_meV_per_atom": 0, "magnetic_order": "none"}, "notes_on_the_results": {"notes": ["Charges from 0 to −2 were calculated, in a supercell of 80 atoms whose images lie 10.8 Å apart. There, at one mean-value k-point, away from Γ, VASP relaxed twelve defect structures with PBEsol, and then, with r²SCAN, the best at each charge that the defect held. A relaxation stops, often at its first step in the second functional, once it is predicted to gain under 4 meV more in the first or 8 meV in the second, and that gain is counted. One that runs out of steps may have up to 50 meV left. The size correction (after Kumagai and Oba) uses a static permittivity of 10.0 to 10.4 by axis. Of three sites it is on the one that is lowest at a charge of −2, by 0.13 and 3.60 eV in PBEsol. Its other charges were started only there, and on another site its levels may differ. Of the four sites that Ge has, only three were calculated.", "VASP then ran DD-RSH-CAM on three of the defect's structures and on the perfect cell, with the atoms held. Those are the states that were stable in r²SCAN or might become so, and the hybrid hasn't tested any other charge. The valence-band top is the perfect cell's highest level, moved by r²SCAN's step from its k-point to the true top, and the gap of 6.4 eV is DD-RSH-CAM's by our DFT code. DD-RSH-CAM's share of exact exchange falls from 100% at short range to 29% at long range, which is the inverse of the crystal's electronic permittivity, and is half way between at 0.3 Å.", "At a charge of 0, DD-RSH-CAM was also run on a state with two holes on separate O atoms and parallel spins, which PBEsol and r²SCAN seldom keep. For its structure, VASP relaxed the state at a charge of −1 in PBEsol with a Hubbard U of 7 eV on O's 2p shell. It then started a second hole on each of two likely O atoms nearby, in turn, and kept the lowest result. The atoms' moves as that hole settled were added to the structure that the hybrid has at −1, and the atoms were held there. No energy here includes the U. With its holes 3.5 Å apart, and 2.1 and 2.2 Å from the defect, it lies 1.24 eV below the search's own state at a charge of 0, and so is the one that counts. The search's state has no spin, and holds both holes in an O–O bond of 1.51 Å, a peroxide. The search may have missed a peroxide on another pair of O atoms that is lower than either state. That would put the second hole's level further above the valence-band top, and could leave the charge between the two levels unstable. The separate holes were calculated on no other pair of O atoms, nor with opposed spins, so a state with two holes may lie lower than any here. Nor was a third hole started on a further O, which might add a level.", "As the Fermi level rises through the gap, the defect's charge goes from 0 to −1, then −2. (0/−1) lies 2.34 eV above the valence-band top and 4.06 eV below the conduction-band bottom. (−1/−2) lies 2.64 eV above the valence-band top and 3.76 eV below the conduction-band bottom. No positive state was found to be stable in the gap.", "Counting from the valence-band top, the study from r²SCAN's energies, in HSE06's gap of 4.6 eV, has (0/−1) not settled; (−1/−2) at 1.70 eV. That puts (−1/−2) 2.88 eV below HSE06's conduction-band bottom. That study's energy at a charge of −1 isn't plain r²SCAN's, whose self-interaction tends to spread a carrier. The trapped hole's energy is taken from its orbital, as calculated in the same structure without that carrier.", "At a charge of −2, it has 4 O at 2.17 Å, where Ge had 4 O at 1.78 Å. At a charge of −1, with one unpaired electron and 71% of the atoms' spin on one O, it has 4 O at 2.13 to 2.24 Å, where Ge had 4 O at 1.78 Å. At a charge of 0, with two unpaired electrons and 76% of the atoms' spin on two O, it has 4 O at 2.10 to 2.25 Å, where Ge had 4 O at 1.78 Å.", "At a charge of 0, DD-RSH-CAM leaves a force of 1.2 eV/Å, net of any in the perfect cell, on an atom, so that state might gain up to some tenths of an eV by relaxing. With self-interaction taken out, the study in r²SCAN traps a hole 1.70 eV from the valence-band top, at a charge of −1. Methods can differ by half an eV or more on such a carrier, even on one structure.", "No run was made at a positive charge, since the search stops where PBEsol shows no level of the defect's own for more holes, so such a state isn't ruled out.", "Except in the state with two separate holes, each charge's spin was chosen at a k-point that splits degenerate levels, and in PBEsol unless another came close there, so a higher one may be the true one. Only the nearest neighbours are listed, so longer bonds may be left out."]}, "run_times": {"this_property": ["Our DFT code, r²SCAN DFPT permittivity and Born charges with their ground state (80 atoms, 16 k-points, further k-points of its own for the field's response): 51 s on 16 vCPUs (AMD EPYC).", "Our DFT code, RPA@r²SCAN dielectric matrix at one q-point with its ground state (80 atoms, 1 k-point, 4,042 empty bands, 100 eV screening cutoff): 6.8 min on 16 vCPUs (AMD EPYC).", "Our DFT code, DD-RSH-CAM single point (80 atoms, 4 k-points): 4.2 min on 32 vCPUs (AMD EPYC).", "Our DFT code, r²SCAN single point (80 atoms, 16 k-points): 16 s on 16 vCPUs (AMD EPYC).", "Our DFT code, HSE06 single point (80 atoms, 4 k-points): 3.2 min on 32 vCPUs (AMD EPYC).", "Our DFT code, r²SCAN single point with band energies (80 atoms, 3×3×3 k-mesh, bands at 4 k-points): 24 s on 16 vCPUs (AMD EPYC).", "Our DFT code, r²SCAN DFPT Γ-point phonons, permittivity and Born charges with their ground state (80 atoms, 16 k-points, further k-points of its own for the field's response): 5.7 min on 16 vCPUs (AMD EPYC).", "pydefect, finite-size charge corrections, 15 runs: 2 to 3 s each on 4 vCPUs, summing to 31 s.", "Its runs, timed or not, include those on the perfect crystal, and the semilocal search for the defect's structures."]}}